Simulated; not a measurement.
{"what": "Modifying a surface, as before an etch: added H, on bare Cu(111)", "coverage": "18 H atoms in the cell, which is 27.3 per nm², or 3/2 for each (1×1) cell of the unreconstructed face", "series": "The coverage changes, through 1, 3, 4, 6, 9, 12 and 18 in the cell.", "method": "Plane-wave PAW DFT in our DFT code, with a smooth cutoff centred on 570 eV, a shifted 4×4 mesh, a dipole correction, and Gaussian smearing of 0.2 eV, extrapolated to zero. Slabs and gases were relaxed in r²SCAN+rVV10. RPBE and rev-vdW-DF2 are single points on the r²SCAN+rVV10 structures and lattice, and of those only rev-vdW-DF2 has dispersion. The cell keeps the untreated lattice, so a modified layer can be strained. Energies have no zero-point, thermal or spin–orbit terms, and none is a barrier. Each slab's energy had a search for lower electronic states, spin-polarised ones included. Each gas is the lowest of a few shapes, in each functional's own lowest spin, which needn't be the measured ground state.", "starting_surface": "Cu₆₀, over 65.9 Å². The slab was cut from the bulk crystal, with 5 atomic layers. The lowest 2 are held at the bulk's places.", "search": "Basin hopping with short anneals, on the learned potentials PET-MAD-XS and PET-MAD-S (1.6), which have no spin, tried 20,663 structures, with the added atoms on the surface, in its bonds and beneath it. From the lowest, 200 more were tried on another learned potential. In at least one round the lowest there didn't count, as part of its layer had come off or stood too high. The lowest structures on like materials and with other added elements were also tried here, first on a learned potential. The surface's own atoms could move, but none was added or lost. A structure didn't count if a molecule had come off (but for a hydride that hydrogen bonds hold), if two like added atoms had bonded, if one lay among the held atoms, or if it stood over 6 Å above the starting top. DFT calculated 17 of them and relaxed 7, with PET-MAD-S choosing the optimiser's steps. DFT ranked them without spin, apart from the few that had a search for lower states. The lowest in this cell needn't be the real surface's form, nor one that it can reach.", "known_errors": "This kind's check against measurements passed for structures, and missed for energies and levels. In r²SCAN+rVV10, 25 bond lengths of adatoms on metals, Si and Ge were off by a mean 1.3% (0.03 Å), and the commonest site was right in all 30 layers, though for I on Ni(100) the lowest structure was a rebuilt one, and not the measured overlayer. It overbound H, O, Cl and I on metals by a mean 12% of the bond to the free atom (0.41 eV in 14 cases, against a mark of 8%), and by 28% in the four with a halogen. On those 14, rev-vdW-DF2 erred by 12% and RPBE by 5%. They take the lowest calculated coverage, which can be below the measured one. In r²SCAN+rVV10, eight changes of a work function, ionisation energy or electron affinity were off by a mean 38% (0.51 eV, against a mark of 25%), and 11 of 12 measured signs were right. The largest error was 87% (2.6 eV), for O on diamond, where the search found a rebuilt layer that the real surface needn't have. Against nine measured enthalpies of reactions among main-group gases, the bare electronic energies were off by a mean 2% (0.16 eV) in r²SCAN+rVV10, 8% in RPBE, 5% in rev-vdW-DF2 and 2% in HSE06. Against four of tungsten's fluorides, which also lack spin–orbit coupling, r²SCAN+rVV10 overbound by a mean 7% (0.9 eV). Removal energies haven't been checked against measurements, and aren't etch rates. They can jump by several eV between coverages, with how well the hole heals. Of about 1,600 whose remaining atoms another calculation also reached, a fifth were over 10% lower with the rest in its lowest known form. RPBE's removal energies can be far below the others'. In one test each on Si, TiN and HfO₂, relaxing the slabs in RPBE at its own volume raised them by 1, 5 and 19% (up to 0.65 eV), which closed under a fifth of that difference. A second search, twice as hard and from another seed, ended over 0.05 eV a cell above or below the first in 3 of 78 plain overlayers, and in 33 of 76 rebuilt layers. Those 33 differed by a median 3% of the mean reaction energy (0.04 eV), and four by over 10%. On the same structures and one k-point, VASP differed from our DFT code by a mean 0.7% in both 173 reaction energies (0.01 eV) and 100 removal energies (0.03 eV). Lower structures can still have been missed. A rebuilt layer's shift of levels depends on the structure that its search ended in, which all the methods share. In 76 such layers a second search moved it by a mean 22% (0.24 eV) in r²SCAN+rVV10, and by up to 2 eV, with a change of sign. It moved 78 plain overlayers' shifts by a mean 4%, and seven of those by 0.05 to 0.5 eV.", "lowest_structure_in_r²SCAN+rVV10": "Back bonds broken in the cell: 16. Added atoms that lie beneath a neighbour: 6. Atoms other than H, N, O, S and halogens that lie over 1.2 Å from the starting places that they best match: 12 Cu (up to 1.6 Å). With so many moved, another matching of the atoms could give far fewer broken and new bonds. New bonds among the surface's own atoms: 8 Cu–Cu. All the atoms left in one of its planes have slid sideways, and so changed their partners.", "reaction_energies_eV (negative is downhill)": [{"reaction": "1/2 H₂(g) → H(surface)", "mean_from_the_starting_surface": {"r²SCAN+rVV10": -0.03, "RPBE": 0.23, "rev-vdW-DF2": 0.09}, "methods_on_its_sign": "too near zero to tell", "mean_from_12_to_18_in_the_cell": {"r²SCAN+rVV10": 0.38, "RPBE": 0.56, "rev-vdW-DF2": 0.45}}, {"reaction": "H(g) → H(surface)", "mean_from_the_starting_surface": {"r²SCAN+rVV10": -2.37, "RPBE": -2.06, "rev-vdW-DF2": -2.34}, "methods_on_its_sign": "they agree"}], "taking_off_an_atom": {"about": "The energy to take one atom of the surface into the gas, alone or with ligands from within 5 Å. PET-MAD-S ranked up to 12 unlike atoms that have enough within that reach, mostly with only their own and the nearest others, and DFT relaxed what the easiest of those left behind. That had no further search, so each value is an upper bound on its reaction's energy in this cell. A lone atom was taken from a modified site. Bonds and moves are net changes, since a like atom can drop into the hole. Only these products were tried.", "from_this_surface": [{"leaves_as": "Cu(g)", "its_unpaired_electrons_in_r²SCAN+rVV10": 1, "energy_eV": {"r²SCAN+rVV10": 4.72, "RPBE": 3.42, "rev-vdW-DF2": 4.04}, "methods_on_the_sign": "they agree", "bonds_cut": {"Cu–Cu": 6, "Cu–H": 3}, "atoms_tried": 4, "largest_move_of_the_rest_Å": 0.23}, {"leaves_as": "CuH(g)", "its_unpaired_electrons_in_r²SCAN+rVV10": 0, "energy_eV": {"r²SCAN+rVV10": 3.79, "RPBE": 2.39, "rev-vdW-DF2": 3.08}, "methods_on_the_sign": "they agree", "bonds_cut": {"Cu–Cu": 6, "Cu–H": 4}, "its_ligands": "It had 1 of its 1 ligand already.", "atoms_tried": 4, "largest_move_of_the_rest_Å": 0.27}], "from_the_starting_surface": [{"leaves_as": "Cu(g)", "its_unpaired_electrons_in_r²SCAN+rVV10": 1, "energy_eV": {"r²SCAN+rVV10": 5.08, "RPBE": 3.77, "rev-vdW-DF2": 4.41}, "methods_on_the_sign": "they agree", "bonds_cut": {"Cu–Cu": 9}, "atoms_tried": 1, "largest_move_of_the_rest_Å": 0.04}]}, "the_modified_layer": {"about": "All in r²SCAN+rVV10, as means over each group. For the surface's own atoms, two numbers are the values before and after the modification. Bonds are judged by distance. A back bond joins two of the starting surface's atoms, other than H and terminal groups, and counts as broken once it's 25% longer or another atom has gone into it. ICOHP (more negative for a stronger covalent bond, and not a bond energy) and the bond order ICOBI come from our DFT code's own, still provisional projection, and compare only between bonds of the same elements. Bader's charges are left out where their basins are in doubt. Löwdin's depend on the projection, and show only trends.", "added_atoms": [{"atoms": "12 H, bonded to 3 Cu", "height_over_those_Å": 0.81, "Bader_charge_e": -0.28, "Löwdin_charge_e": -0.37, "H–Cu": {"length_Å": 1.681, "range_Å": [1.65, 1.72], "ICOHP_eV": -1.35, "ICOBI": 0.17}}, {"atoms": "4 H, bonded to 4 Cu, with at least one of those over 0.6 Å above it", "height_over_those_Å": 0.37, "Bader_charge_e": -0.3, "Löwdin_charge_e": -0.39, "H–Cu": {"length_Å": 1.754, "range_Å": [1.7, 1.81], "ICOHP_eV": -1.15, "ICOBI": 0.12}}, {"atoms": "2 H, bonded to 5 Cu, with at least one of those over 0.6 Å above it", "height_over_those_Å": 0.03, "Bader_charge_e": -0.31, "Löwdin_charge_e": -0.4, "H–Cu": {"length_Å": 1.848, "range_Å": [1.69, 1.97], "ICOHP_eV": -0.95, "ICOBI": 0.1}}], "lowest_and_highest_added_atom_over_the_starting_top_Å": [-1.1, 1.41], "mean_distance_to_the_nearest_like_added_atom_Å": {"H": 2.4}, "the_surface's_atoms": [{"atoms": "4 Cu, bonded to 1 H of the added atoms", "rise_Å": 0.01, "Bader_charge_e": [0.02, 0.06], "change_of_Löwdin_charge_e": 0.09, "back_bonds_an_atom": {"before": 12.0, "kept": 11.0, "broken": 1.0, "new": {"Cu": 0.5}}, "kept_back_bonds": {"to": "Cu", "length_Å": [2.513, 2.542], "ICOHP_eV": [-0.83, -0.76], "ICOBI": [0.102, 0.097]}}, {"atoms": "4 Cu, bonded to 2 H of the added atoms", "rise_Å": 0.02, "Bader_charge_e": [0.02, 0.13], "change_of_Löwdin_charge_e": 0.16, "back_bonds_an_atom": {"before": 12.0, "kept": 10.5, "broken": 1.5, "new": {"Cu": 0.5}}, "kept_back_bonds": {"to": "Cu", "length_Å": [2.514, 2.558], "ICOHP_eV": [-0.83, -0.72], "ICOBI": [0.102, 0.093]}}, {"atoms": "6 Cu, bonded to 3 H of the added atoms", "rise_Å": 0.33, "Bader_charge_e": [-0.01, 0.28], "change_of_Löwdin_charge_e": 0.33, "back_bonds_an_atom": {"before": 10.0, "kept": 8.0, "broken": 2.0, "new": {"Cu": 0.7}}, "kept_back_bonds": {"to": "Cu", "length_Å": [2.515, 2.558], "ICOHP_eV": [-0.87, -0.64], "ICOBI": [0.118, 0.09]}}, {"atoms": "8 Cu, bonded to 4 H of the added atoms", "rise_Å": 0.31, "Bader_charge_e": [-0.03, 0.34], "change_of_Löwdin_charge_e": 0.44, "back_bonds_an_atom": {"before": 9.0, "kept": 8.0, "broken": 1.0, "new": {"Cu": 0.8}}, "kept_back_bonds": {"to": "Cu", "length_Å": [2.513, 2.586], "ICOHP_eV": [-0.87, -0.54], "ICOBI": [0.126, 0.08]}}], "broken_back_bonds_in_the_cell": 16}, "levels_eV": {"work_function_before_and_after": {"r²SCAN+rVV10": [4.95, 4.76], "RPBE": [4.66, 4.49], "rev-vdW-DF2": [5.06, 4.84]}, "its_change": {"r²SCAN+rVV10": -0.19, "RPBE": -0.17, "rev-vdW-DF2": -0.22}}, "other_structures": {"others_that_r²SCAN+rVV10_relaxed_to_within_0.01_to_0.2_eV_a_cell": 5, "some_with_other_sites_or_bonds (which needn't be the next lowest)": [{"r²SCAN+rVV10_energy_above_this_one_eV_a_cell": 0.23, "added_atoms": "10 H bonded to 3 Cu; 4 H bonded to 4 Cu, with at least one of those over 0.6 Å above it; 3 H bonded to 6 Cu, with at least one of those over 0.6 Å above it; 1 H bonded to 5 Cu, with at least one of those over 0.6 Å above it. Broken bonds of the surface's own: 28. New ones: 21."}]}, "structure": {"about": "Relaxed in r²SCAN+rVV10, in Cartesian Å, and without its 31 deepest atoms.", "cell": [[8.721, 0.0, 0.0], [-4.36, 7.553, 0.0], [0.0, 0.0, 28.0]], "added": ["H 3.64 3.75 11.61", "H 1.46 7.52 11.60", "H 1.38 4.84 11.51", "H 3.56 1.06 11.50", "H 3.83 6.26 11.50", "H 6.01 2.48 11.50", "H 1.44 2.37 11.23", "H -0.74 6.15 11.23", "H -2.79 4.96 11.23", "H -0.61 1.19 11.22", "H -0.67 3.66 11.15", "H -2.85 7.43 11.15", "H 5.77 0.06 9.19", "H 3.59 3.84 9.18", "H 3.51 1.26 9.10", "H 1.33 5.03 9.10", "H 3.67 6.38 9.10", "H 5.86 2.61 9.10"], "others": ["Cu 2.24 6.17 11.06", "Cu 4.42 2.40 11.06", "Cu 2.25 3.68 10.62", "Cu 6.58 1.14 10.62", "Cu 4.40 4.92 10.62", "Cu 0.07 7.45 10.62", "Cu 2.25 1.17 10.39", "Cu 0.07 4.95 10.39", "Cu 4.38 7.44 10.39", "Cu 6.56 3.66 10.39", "Cu -2.13 6.19 10.27", "Cu 0.05 2.41 10.27", "Cu 2.90 5.03 8.20", "Cu 5.08 1.26 8.20", "Cu 2.86 2.52 8.18", "Cu 0.68 6.30 8.18", "Cu 5.08 3.80 8.18", "Cu 7.27 0.03 8.18", "Cu 0.72 1.25 8.17", "Cu -1.46 5.02 8.17", "Cu -1.48 7.53 8.16", "Cu 0.70 3.75 8.16", "Cu -1.44 2.52 8.16", "Cu -3.62 6.29 8.16", "Cu -2.18 6.28 6.13", "Cu 0.00 2.50 6.13", "Cu 2.18 6.28 6.10", "Cu 4.36 2.51 6.10", "Cu 2.18 1.25 6.10"]}, "run_times": ["r²SCAN+rVV10 relaxation of the starting surface in our DFT code, with other functionals' single points (60 atoms): 831 s on 16 vCPUs (AMD EPYC).", "r²SCAN+rVV10 relaxations of a gas in our DFT code, with other functionals' single points, 4 runs (1 to 2 atoms): 29 to 164 s each on 8 vCPUs (AMD EPYC).", "r²SCAN+rVV10 relaxations with the treatment undone, in our DFT code (60 atoms): 66 s on 32 vCPUs (AMD EPYC).", "r²SCAN+rVV10 relaxations of the surfaces that products leave behind, in our DFT code, with other functionals' single points, 2 runs (59 to 77 atoms): 465 to 1,523 s each on 32 vCPUs (AMD EPYC, Intel Xeon).", "basin hopping on the learned potentials PET-MAD-XS and PET-MAD-S (1.6), 2 runs (78 atoms): 2,884 to 3,219 s each on 16 vCPUs (AMD EPYC).", "random changes to structures, with no calculation: 10 s on 4 vCPUs (AMD EPYC).", "relaxations with a learned potential, and not DFT, 3 runs (78 atoms): 1 to 26 s each on one shared H100.", "r²SCAN+rVV10 relaxations of a coverage's candidates in our DFT code, with other functionals' single points, 2 runs (78 atoms): 1,170 to 1,889 s each on 32 vCPUs (AMD EPYC 9755, Intel Xeon)."]}